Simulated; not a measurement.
{"formula": "La4AgN2", "space_group": "Cmcm", "property": "Bader charges", "method": {"name": "r²SCAN, with Bader's analysis of the density", "program": "our DFT code", "known_error": "In our tests on over 100 crystals, our DFT code's and VASP's mean charges of an element differed by 0.01 e in the median, and by about 0.3 e at most, in perchlorates, where our DFT code's match a calculation with all the electrons."}, "notes": ["Sites are numbered by element in the order of the structure's list, and are given only where an element's atoms differ by 0.05 e or more.", "A Bader charge is not an oxidation state: in a salt it's usually smaller, and in an alloy it also counts how the atoms share the space.", "Our own script averages the atoms' charges, and gives any maximum of the density on a bond between two like atoms of a non-metal or metalloid to those atoms.", "Electrons between the atoms, as in an electride, count as an atom's unless the density has a maximum there.", "The remaining notes are on the crystal's structure and ground state.", "r²SCAN can give a metal moments that are too large, or that the real one lacks, and can choose the wrong order."], "caution": "The crystal's structure or ground state is in some doubt; see the notes after the results.", "values": {"mean_charges_e": {"La": 1.32, "Ag": -1.63, "N": -1.82}, "charges_of_unlike_sites_e": {"La1": 1.54, "La2": 0.85, "La3": 1.44}, "mean_basin_volumes_Å3": {"La": 24.9, "Ag": 34.9, "N": 17.2}}, "structure": {"cell": {"a": 3.762, "b": 12.811, "c": 14.029}, "sites": [["La", "4a", 0, 0, 0], ["La", "4c", 0, 0.4267, 0.25], ["La", "8f", 0, 0.2592, 0.6058], ["Ag", "4c", 0, 0.1127, 0.25], ["N", "8f", 0, 0.3592, 0.0482]], "relaxed_in": "r²SCAN", "starting_structure": "a calculated one from the Alexandria database"}, "ground_state": {"method": "r²SCAN", "program": "our DFT code", "energy_above_hull_meV_per_atom": 94, "magnetic_order": "ferromagnetic", "kind_of_order_is_decided_in_this_method": false}, "notes_on_the_results": {"notes": ["The remaining notes are on the crystal's structure and ground state.", "The magnetic order is undecided, since a rougher run with opposed spins, which are slight within the atomic spheres, ended near or below parallel spins and wasn't followed up."]}, "run_times": {"this_property": ["Our DFT code, r²SCAN single point with Bader charges (14 atoms, 320 k-points, spin-polarised): 58 s on 16 vCPUs (AMD EPYC)."]}}